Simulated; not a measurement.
{"formula": "C17H10N2O4", "space_group": "P-1", "property": "band gap", "method": {"name": "HSE06, without phonons or spin–orbit coupling, but for the values that name the coupling", "program": "dft", "known_error": ""}, "notes": ["Coordinates of k are in the reciprocal axes of the conventional cell."], "structure": {"cell": {"a": 7.449, "b": 9.189, "c": 10.185, "alpha": 104.75, "beta": 98.6, "gamma": 93.92}, "sites": [["C", "2i", 0.0124, 0.4233, 0.2176], ["C", "2i", 0.0499, 0.336, 0.0933], ["C", "2i", 0.0765, 0.6966, 0.0268], ["C", "2i", 0.1526, 0.5177, 0.7739], ["C", "2i", 0.1364, 0.8315, 0.5903], ["C", "2i", 0.1691, 0.4273, 0.3272], ["C", "2i", 0.1614, 0.8561, 0.4642], ["C", "2i", 0.2339, 0.2861, 0.1193], ["C", "2i", 0.1991, 0.942, 0.7142], ["C", "2i", 0.2444, 0.6387, 0.0193], ["C", "2i", 0.2514, 0.9936, 0.4672], ["C", "2i", 0.2813, 0.5502, 0.8951], ["C", "2i", 0.2969, 0.0541, 0.3534], ["C", "2i", 0.2926, 0.0801, 0.7165], ["C", "2i", 0.3175, 0.1026, 0.5911], ["C", "2i", 0.4114, 0.2343, 0.56], ["C", "2i", 0.4514, 0.2975, 0.3371], ["H", "2i", 0.0491, 0.7686, 0.122], ["H", "2i", 0.0705, 0.7229, 0.5902], ["H", "2i", 0.1134, 0.7698, 0.3682], ["H", "2i", 0.183, 0.4533, 0.6765], ["H", "2i", 0.1776, 0.9205, 0.811], ["H", "2i", 0.3477, 0.6646, 0.1116], ["H", "2i", 0.3428, 0.1641, 0.8134], ["H", "2i", 0.4129, 0.5075, 0.891], ["H", "2i", 0.4644, 0.6044, 0.5917], ["H", "2i", 0.5278, 0.2382, 0.2605], ["O", "2i", 0.1894, 0.4853, 0.4504], ["O", "2i", 0.2597, -0.0014, 0.2302], ["O", "2i", 0.3213, 0.215, 0.0394], ["O", "2i", 0.4893, 0.3505, 0.6396], ["N", "2i", 0.294, 0.3419, 0.2622], ["N", "2i", 0.3944, 0.1973, 0.4162]], "relaxed_in": "r²SCAN+rVV10", "starting_structure": "a measured one from the Crystallography Open Database"}, "values": {"band_gap_eV": 3.87, "gap_type": "direct", "valence_top_at": "zone-boundary point k = (0, 0.5, −0.5)", "conduction_bottom_at": "zone-boundary point k = (0, 0.5, −0.5)", "least_direct_gap_eV": 3.87, "band_gap_with_spin_orbit_eV": 3.87}, "ground_state": {"method": "r²SCAN+rVV10", "program": "dft", "energy_above_hull_meV_per_atom": 226, "band_gap_eV": 2.97, "magnetic_order": "none"}, "notes_on_the_results": {"notes": ["The conduction bands are as low at the zone-boundary point k = (0, 0, 0.5), to within 0.01 eV.", "Spin–orbit coupling doesn't change the gap in r²SCAN on this structure, and so is taken not to change HSE06's.", "The remaining notes are on the crystal's structure and ground state.", "Its volume ends 7% smaller than in the measured structure from which it began. The calculation leaves out thermal and zero-point expansion."]}, "run_times": {"this_property": ["HSE06 single point with band energies (66 atoms, 18 k-points, bands at 8 k-points): 51 s on 32 vCPUs (Intel Xeon).", "r²SCAN single point, 2 runs (66 atoms): 18 s (18 k-points) and 29 s (60 k-points) on 16 vCPUs (Intel Xeon).", "r²SCAN single point with band energies, 3 runs (66 atoms, 18 k-points): from 27 s (bands at 31 k-points) to 54 s (bands at 30 k-points) on 16 vCPUs (Intel Xeon), summing to 2.2 min.", "r²SCAN+SOC single point with band energies (66 atoms, 18 k-points, with a search for the band edges over many further k-points): 19 s on 16 vCPUs (AMD EPYC).", "Together these used 80 vCPU-minutes.", "Of these, the runs added for a study of the band edges with spin–orbit coupling (methods run: r²SCAN, r²SCAN+SOC) used 53 vCPU-minutes.", "A calculation may also rest on runs that weren't added for it."]}}